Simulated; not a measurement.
{"formula": "HgCdO2", "space_group": "C2/m", "property": "electronic permittivity and Born charges", "method": {"name": "HSE06 perturbation theory, with the ions held, on the structure from r²SCAN", "program": "dft", "known_error": "In our tests of HSE06 on 19 crystals without moments, the electronic permittivity was typically 2% from the measured one, and at worst 35% too low."}, "notes": ["The indices and the reflectance, at normal incidence, hold well below the gap and above the vibrations, and the polarisability is by Clausius and Mossotti's relation. A single permittivity is a mean over directions, and the single index and the reflectance follow from the mean electronic permittivity. The principal indices are listed lowest first, and the birefringence is their spread.", "Tensors have x along a and y in the plane of a and b, and a Born tensor is that of the atom at its site's listed position, with a row for each direction of the field.", "The structure's stability wasn't tested in HSE06.", "The values leave out spin–orbit coupling.", "The remaining notes are on the crystal's structure and ground state.", "The gap of an oxide of Zn, Cd, In or tetravalent Sn in r²SCAN is often half the real one."], "caution": "Some of these results are doubtful; see the notes after them.", "values": {"electronic_permittivity": 4.62, "refractive_index": 2.15, "principal_refractive_indices": [2.029, 2.03, 2.369], "birefringence": 0.34, "reflectance_below_the_gap": 0.133, "electronic_polarisability_Å3_per_formula_unit": 8.46, "electronic_permittivity_tensor": [[4.16, 0, 0.24], [0, 4.12, 0], [0.24, 0, 5.58]], "born_charges_e": [{"site": "Hg", "mean": 1.37, "tensor": [[0.64, 0, 0.37], [0, 0.52, 0], [0.42, 0, 2.94]]}, {"site": "Cd", "mean": 2.59, "tensor": [[2.47, 0, 0.09], [0, 2.52, 0], [-0.02, 0, 2.79]]}, {"site": "O", "mean": -1.98, "tensor": [[-1.55, 0, -0.23], [0, -1.52, 0], [-0.2, 0, -2.86]]}]}, "structure": {"cell": {"a": 6.043, "b": 3.476, "c": 6.297, "beta": 101.27}, "sites": [["Hg", "2a", 0, 0, 0], ["Cd", "2d", 0, 0.5, 0.5], ["O", "4i", 0.129, 0, 0.3139]], "relaxed_in": "r²SCAN", "starting_structure": "a calculated one from the Materials Project"}, "ground_state": {"method": "r²SCAN", "program": "dft", "energy_above_hull_meV_per_atom": 0, "magnetic_order": "none"}, "notes_on_the_results": {"notes": ["Where the gap without exact exchange is narrow or closed, as it is here, HSE06's electronic permittivity can be far off."]}, "run_times": {"this_property": ["HSE06 single point (4 atoms, 147 k-points): 28 s on 16 vCPUs (Intel Xeon).", "HSE06 DFPT permittivity and Born charges with their ground state (4 atoms, 147 k-points, 256-point k-mesh for the field's response in a reduced basis, 32-point k-mesh for the exact exchange in that response): 7.5 min on 16 vCPUs (AMD EPYC).", "Together these used 2.1 vCPU-hours."]}}